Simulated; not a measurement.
{"formula": "C8H7O9Tb", "space_group": "P-1", "property": "electric field gradients and quadrupole couplings", "method": {"name": "r²SCAN+rVV10", "program": "our DFT code", "known_error": "In our tests on 74 crystals, 83 quadrupole couplings of various elements lay typically 10% from the measured ones, and within 25% four times in five, though small ones can be far off."}, "notes": ["The gradients are for atoms at rest. Vzz is the tensor's principal value of largest size. A coupling is the size of eQVzz/h, for the isotope's tabulated quadrupole moment Q (Stone, IAEA, INDC(NDS)-0833, 2021). A site's number counts its element's sites in the structure's order.", "Our tests had no ²H. Where water or a CH₃, NH₃ or NH₄ group turns, a measured coupling is an average, and can be far smaller.", "Any hyperfine field from the 4f moments of Tb is left out.", "The remaining notes are on the crystal's structure and ground state.", "Tb is calculated as trivalent, with its 4f electrons held in the core, so their moment and levels are left out. Its PAW file is pslibrary's, regenerated with an added f projector that was set by agreement with VASP.", "Tb's filled 4f level can really lie above the anions' bands, and narrow the gap greatly.", "The gap in r²SCAN+rVV10 is usually too narrow, unless a real 4f level lies inside it."], "caution": "Some of these results are doubtful; see the notes after them.", "values": {"sites": {"Tb": {"Vzz_1e21_V_per_m2": null}, "H1": {"Vzz_1e21_V_per_m2": 2.67, "asymmetry": 0.06, "isotope": "2H", "quadrupole_coupling_size_MHz": 0.185, "highest_NQR_line_MHz": 0.141}, "H2": {"Vzz_1e21_V_per_m2": 1.57, "asymmetry": 0.15, "isotope": "2H", "quadrupole_coupling_size_MHz": 0.108, "highest_NQR_line_MHz": 0.085}, "H3": {"Vzz_1e21_V_per_m2": 2.68, "asymmetry": 0.03, "isotope": "2H", "quadrupole_coupling_size_MHz": 0.185, "highest_NQR_line_MHz": 0.14}, "H4": {"Vzz_1e21_V_per_m2": 2.65, "asymmetry": 0.0, "isotope": "2H", "quadrupole_coupling_size_MHz": 0.183, "highest_NQR_line_MHz": 0.137}, "H5": {"Vzz_1e21_V_per_m2": 2.72, "asymmetry": 0.03, "isotope": "2H", "quadrupole_coupling_size_MHz": 0.188, "highest_NQR_line_MHz": 0.143}, "H6": {"Vzz_1e21_V_per_m2": 3.57, "asymmetry": 0.12, "isotope": "2H", "quadrupole_coupling_size_MHz": 0.247, "highest_NQR_line_MHz": 0.193}, "H7": {"Vzz_1e21_V_per_m2": 3.46, "asymmetry": 0.14, "isotope": "2H", "quadrupole_coupling_size_MHz": 0.239, "highest_NQR_line_MHz": 0.188}, "C1": {"Vzz_1e21_V_per_m2": 4.02, "asymmetry": 0.68}, "C2": {"Vzz_1e21_V_per_m2": -1.36, "asymmetry": 0.08}, "C3": {"Vzz_1e21_V_per_m2": 3.98, "asymmetry": 0.44}, "C4": {"Vzz_1e21_V_per_m2": -1.05, "asymmetry": 0.88}, "C5": {"Vzz_1e21_V_per_m2": 4.06, "asymmetry": 0.5}, "C6": {"Vzz_1e21_V_per_m2": -1.08, "asymmetry": 0.28}, "C7": {"Vzz_1e21_V_per_m2": -0.83, "asymmetry": 0.43}, "C8": {"Vzz_1e21_V_per_m2": 4.07, "asymmetry": 0.45}, "O1": {"Vzz_1e21_V_per_m2": -12.7, "asymmetry": 0.55, "Vzz_axis": "at 87° to its shortest bond (to C)", "isotope": "17O", "quadrupole_coupling_size_MHz": 7.87, "highest_NQR_line_MHz": 2.24}, "O2": {"Vzz_1e21_V_per_m2": -11.5, "asymmetry": 0.82, "Vzz_axis": "at 88° to its shortest bond (to C)", "isotope": "17O", "quadrupole_coupling_size_MHz": 7.14, "highest_NQR_line_MHz": 1.94}, "O3": {"Vzz_1e21_V_per_m2": 11.5, "asymmetry": 0.16, "Vzz_axis": "at 48° to the line to its nearest atom, an H", "isotope": "17O", "quadrupole_coupling_size_MHz": 7.14, "highest_NQR_line_MHz": 2.13}, "O4": {"Vzz_1e21_V_per_m2": -13.5, "asymmetry": 0.39, "Vzz_axis": "at 87° to its shortest bond (to C)", "isotope": "17O", "quadrupole_coupling_size_MHz": 8.34, "highest_NQR_line_MHz": 2.43}, "O5": {"Vzz_1e21_V_per_m2": -12.6, "asymmetry": 0.73, "Vzz_axis": "at 88° to its shortest bond (to C)", "isotope": "17O", "quadrupole_coupling_size_MHz": 7.79, "highest_NQR_line_MHz": 2.16}, "O6": {"Vzz_1e21_V_per_m2": -13.0, "asymmetry": 0.66, "Vzz_axis": "at 88° to its shortest bond (to C)", "isotope": "17O", "quadrupole_coupling_size_MHz": 8.04, "highest_NQR_line_MHz": 2.25}, "O7": {"Vzz_1e21_V_per_m2": -10.6, "asymmetry": 0.85, "Vzz_axis": "at 89° to its shortest bond (to C)", "isotope": "17O", "quadrupole_coupling_size_MHz": 6.56, "highest_NQR_line_MHz": 1.78}, "O8": {"Vzz_1e21_V_per_m2": -11.9, "asymmetry": 0.65, "Vzz_axis": "at 87° to its shortest bond (to C)", "isotope": "17O", "quadrupole_coupling_size_MHz": 7.38, "highest_NQR_line_MHz": 2.07}, "O9": {"Vzz_1e21_V_per_m2": -13.4, "asymmetry": 0.71, "Vzz_axis": "at 86° to the line to its nearest atom, an H", "isotope": "17O", "quadrupole_coupling_size_MHz": 8.3, "highest_NQR_line_MHz": 2.3}}}, "structure": {"cell": {"a": 6.96, "b": 7.861, "c": 9.117, "alpha": 68.09, "beta": 86.18, "gamma": 83.62}, "sites": [["Tb", "2i", 0.2426, 0.0097, 0.3667], ["H", "2i", 0.0481, 0.6767, 0.2424], ["H", "2i", 0.2366, 0.7005, 0.0349], ["H", "2i", 0.2553, 0.4669, 0.8983], ["H", "2i", 0.3278, 0.0824, 0.8646], ["H", "2i", 0.3628, 0.4377, 0.581], ["H", "2i", 0.4165, 0.3533, 0.1753], ["H", "2i", 0.5703, 0.2254, 0.2878], ["C", "2i", 0.035, 0.2014, 1.0016], ["C", "2i", 0.0805, 0.2912, 0.828], ["C", "2i", 0.1162, 0.6499, 0.6915], ["C", "2i", 0.202, 0.4591, 0.7909], ["C", "2i", 0.2291, 0.1196, 0.6408], ["C", "2i", 0.2533, 0.1928, 0.7672], ["C", "2i", 0.3605, 0.3704, 0.7098], ["C", "2i", 0.4365, 0.6662, 0.2326], ["O", "2i", 0.0601, 0.3048, 0.2949], ["O", "2i", 0.0677, 0.0841, 0.6105], ["O", "2i", 0.1405, 0.777, 0.9458], ["O", "2i", 0.165, 0.1141, 0.0931], ["O", "2i", 0.2384, 0.7524, 0.601], ["O", "2i", 0.3236, 0.7754, 0.2766], ["O", "2i", 0.38, 0.0982, 0.5609], ["O", "2i", 0.3903, 0.5942, 0.1389], ["O", "2i", 0.4632, 0.2231, 0.2242]], "relaxed_in": "r²SCAN+rVV10", "starting_structure": "a measured one from the Crystallography Open Database"}, "ground_state": {"method": "r²SCAN+rVV10", "program": "our DFT code", "energy_above_hull_meV_per_atom": 125, "magnetic_order_without_4f_moments": "none"}, "notes_on_the_results": {"notes": ["In 10²¹ V/m², Vzz comes out as +12.2 (asymmetry 0.83) at Tb. That isn't given as a value, since the 4f electrons are frozen as a round shell, which leaves out their own gradient.", "By Löwdin's projections, O4's p orbital along the axis of Vzz holds 1.81 electrons, and the two across it 1.49 each on average; O6's p orbital along the axis of Vzz holds 1.82 electrons, and the two across it 1.51 each on average; O9's p orbital along the axis of Vzz holds 1.91 electrons, and the two across it 1.56 each on average. These counts move charge from anions to cations, so they compare only between sites with like neighbours, and to about 0.03 electron. In our tests such counts followed large changes of a gradient, but not always those of about 10%.", "Where the asymmetry is near 1, Vzz's sign and axis say little."]}, "run_times": {"this_property": ["Our DFT code, r²SCAN+rVV10 single point with electric field gradients (50 atoms, 96 k-points): 29 s on 16 vCPUs (AMD EPYC).", "Our DFT code, r²SCAN+rVV10 single point (50 atoms, 96 k-points): 48 s on 16 vCPUs (AMD EPYC).", "Together these used 21 vCPU-minutes."]}}